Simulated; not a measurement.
{"formula": "C24H18Cl4Mn2N12", "space_group": "P-1", "property": "refractive index and optical absorption", "method": {"name": "r²SCAN+rVV10 by independent particles, moved to HSE06's gap, without excitons, local fields, phonons or spin–orbit coupling", "program": "dft", "known_error": "We have no test on magnets, and in our tests on 54 other crystals with direct gaps over 1.2 eV, it missed the refractive index measured below the gap by 3% on average."}, "notes": ["The onsets share the error of HSE06's gap. We have no test on such magnets, and in our tests on 44 magnetic insulators of 3d metals HSE06 missed the measured gap by 0.7 eV on average.", "The remaining notes are on the crystal's structure and ground state.", "Without a U, the gap in r²SCAN+rVV10 of a compound with moments on an open d shell can be several times too narrow.", "r²SCAN+rVV10 can choose the wrong magnetic order, or give one to a crystal that really has none."], "caution": "Some of these results are doubtful; see the notes after them.", "structure": {"cell": {"a": 6.875, "b": 7.359, "c": 14.989, "alpha": 100.59, "beta": 88.78, "gamma": 112.67}, "sites": [["Mn", "2i", 0.0927, 0.0059, 0.3021], ["C", "2i", 0.0137, 0.3331, 0.0863], ["C", "2i", 0.067, 0.2944, 0.1673], ["C", "2i", 0.0736, 0.95, 0.5027], ["C", "2i", 0.1377, 0.8255, 0.9716], ["C", "2i", 0.16, 0.0335, 0.8741], ["C", "2i", 0.2452, 0.2374, 0.8518], ["C", "2i", 0.2648, 0.8488, 0.5899], ["C", "2i", 0.2594, 0.7754, 0.4292], ["C", "2i", 0.2662, 0.4331, 0.7473], ["C", "2i", 0.3276, 0.7567, 0.5121], ["C", "2i", 0.3957, 0.6003, 0.8081], ["C", "2i", 0.4394, 0.5705, 0.8931], ["N", "2i", 0.019, 0.8889, 0.8126], ["N", "2i", 0.135, 0.9438, 0.5853], ["N", "2i", 0.1338, 0.8742, 0.4242], ["N", "2i", 0.1876, 0.2516, 0.7692], ["N", "2i", 0.2249, 0.0089, 0.9522], ["N", "2i", 0.3657, 0.3887, 0.9147], ["H", "2i", 0.0875, 0.482, 0.0709], ["H", "2i", 0.1802, 0.41, 0.2177], ["H", "2i", 0.1927, 0.8083, 0.036], ["H", "2i", 0.2225, 0.4425, 0.6797], ["H", "2i", 0.3071, 0.7138, 0.3652], ["H", "2i", 0.3201, 0.8497, 0.6574], ["H", "2i", 0.4292, 0.6769, 0.5163], ["H", "2i", 0.4603, 0.748, 0.7908], ["H", "2i", 0.464, 0.3064, 0.0541], ["Cl", "2i", 0.3235, 0.8706, 0.2145], ["Cl", "2i", 0.3167, 0.3406, 0.3716]], "relaxed_in": "r²SCAN+rVV10", "starting_structure": "a measured one from the Crystallography Open Database"}, "values": {"refractive_index_at_long_wavelengths": 1.8, "electronic_permittivity": 3.24, "refractive_index_at_589_nm": 1.87, "refractive_index_at_589_nm_by_polarisation": {"at 21° from a": 1.73, "at 54° from c": 1.88, "at 37° from b": 1.98}, "birefringence_at_long_wavelengths": 0.223, "birefringence_at_589_nm": 0.245, "abbe_number": null, "onset_of_direct_absorption_at_1_per_μm_eV": 2.49, "onset_above_band_gap_eV": 0.03, "onset_of_direct_absorption_at_10_per_μm_eV": 4.68, "direct_absorption_at_589_nm_per_μm": 0, "efficiency_of_an_ideal_solar_cell_0.5_μm_thick_by_direct_absorption_percent": 9.4}, "ground_state": {"method": "r²SCAN+rVV10", "program": "dft", "energy_above_hull_meV_per_atom": 230, "magnetic_order": "antiferromagnetic"}, "notes_on_the_results": {"notes": ["Every transition is moved up by 1.39 eV, which makes the least direct gap 2.49 eV, as in HSE06. The band gap in HSE06 is 2.46 eV, and without phonons nothing is absorbed between the two.", "The transition across r²SCAN+rVV10's least direct gap is forbidden or nearly so: its Kane energy 2|p|²/m is under 0.01 eV. The first transition at that point whose mean Kane energy is 1 eV or more lies 2.77 eV higher.", "Some polarisation reaches 1 per μm at 2.49 eV, and at 2.79 eV all of them do, a spread of 0.30 eV. The first polarisation lies at 26° from c and the last at 32° from a, 73° apart. In between, the strongest absorption falls back to 0.29 per μm, at 2.60 eV.", "Up to 9 eV, the mean ε₂, smoothed by 0.1 eV, has peaks of 0.36 at 3.1 eV, 3.3 at 5.4 eV and 4.1 at 7.1 eV.", "The mean index doesn't rise from 656 nm to 486, where it is 1.85 and 1.82, so it has no Abbe number.", "Sunlight (AM1.5G) offers 6.6 mA/cm² above the band gap of 2.46 eV, of which a film 500 nm thick on a mirror, with no reflection at its front, absorbs 4.7. With only the radiative loss of a perfect absorber with that gap, a film's efficiency would be 9.4%. That is as uncertain as the absorption near the edge.", "The shift exceeds the gap that it corrects, so the strength of the absorption near the edge is uncertain. Where that absorption is strong, the index is uncertain too, even at long wavelengths. In a magnet one shift for all transitions is crude, and those within an ion's own shell, which colour many such crystals, are missing."]}, "run_times": {"this_property": ["HSE06 single point with band energies (120 atoms, 4 k-points, bands at 3 k-points, spin-polarised): 2.4 min on 32 vCPUs (Intel Xeon).", "r²SCAN+rVV10 single point with independent-particle optics (120 atoms, 36 k-points, 565 bands, k·p interpolation between the k-points, spin-polarised): 6.8 min on 16 vCPUs (Intel Xeon).", "r²SCAN+rVV10 single point with independent-particle optics (120 atoms, 36 k-points, 1 k-point for the optics, 166 empty bands, spin-polarised): 9.7 min on 16 vCPUs (Intel Xeon).", "Together these used 5.6 vCPU-hours."]}}